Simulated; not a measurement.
{"formula": "Hg4Te2SeS", "space_group": "I-42m", "property": "Raman spectrum", "method": {"name": "harmonic modes at Γ, from force constants by displacements in r²SCAN+rVV10", "program": "The DFT code, with our own scripts for the modes and their symmetries", "known_error": "In our tests on 8 metals, half of 23 measured Raman lines were met within 2.1%, but three were 13 to 15% off."}, "notes": ["Only a few kinds of bond are examined in naming a mode's motion, so it may also stretch others.", "The lines' areas aren't calculated.", "The k-points can move a metal's low modes far: in our tests a denser mesh raised one by half in one metal, and made a large imaginary one real in another.", "Wavevectors q are in the reciprocal axes of the conventional cell.", "The values leave out spin–orbit coupling."], "caution": "Some of these results are doubtful; see the notes after them.", "values": {"lines_allowed_by_symmetry": 14, "strongest_line_cm-1": null, "strongest_line_percent_of_area": null, "strongest_line_efficiency_1e-9_per_cm_per_sr": null, "total_efficiency_1e-9_per_cm_per_sr": null, "lines": [{"frequency_cm-1": 7, "symmetry": "E", "kinetic_energy_and_motion": "Hg 85%"}, {"frequency_cm-1": 19, "symmetry": "E", "kinetic_energy_and_motion": "Hg 86%"}, {"frequency_cm-1": 21, "symmetry": "B2", "kinetic_energy_and_motion": "Hg 91%"}, {"frequency_cm-1": 32, "symmetry": "B1", "kinetic_energy_and_motion": "Hg 81%, Te 19%"}, {"frequency_cm-1": 86, "symmetry": "A1", "kinetic_energy_and_motion": "Hg 100%"}, {"frequency_cm-1": 93, "symmetry": "A1", "kinetic_energy_and_motion": "Hg 100%"}, {"frequency_cm-1": 113, "symmetry": "E", "kinetic_energy_and_motion": "Te 49%, Hg 34%"}, {"frequency_cm-1": 113, "symmetry": "B2", "kinetic_energy_and_motion": "Te 56%, Hg 31%"}, {"frequency_cm-1": 139, "symmetry": "E", "kinetic_energy_and_motion": "Te 83%"}, {"frequency_cm-1": 139, "symmetry": "B1", "kinetic_energy_and_motion": "Te 81%, Hg 19%"}, {"frequency_cm-1": 153, "symmetry": "E", "kinetic_energy_and_motion": "Se 64%, Te 22%; stretches Hg–Se"}, {"frequency_cm-1": 154, "symmetry": "B2", "kinetic_energy_and_motion": "Se 74%, Te 20%; stretches Hg–Se"}, {"frequency_cm-1": 231, "symmetry": "E", "kinetic_energy_and_motion": "S 91%; stretches Hg–S"}, {"frequency_cm-1": 237, "symmetry": "B2", "kinetic_energy_and_motion": "S 92%; stretches Hg–S"}], "optical_modes_by_where_symmetry_allows_them": {"Raman": "2A1 + 2B1", "Raman and infrared": "4B2 + 6E", "neither Raman nor infrared": "A2"}}, "structure": {"cell": {"a": 6.289, "c": 12.491}, "sites": [["Hg", "8i", 0.2425, 0.2425, 0.386], ["Te", "4d", 0, 0.5, 0.25], ["Se", "2a", 0, 0, 0], ["S", "2b", 0, 0, 0.5]], "relaxed_in": "r²SCAN+rVV10", "starting_structure": "a calculated one from the Alexandria database"}, "ground_state": {"method": "r²SCAN+rVV10", "program": "dft", "energy_above_hull_meV_per_atom": 37, "magnetic_order": "none"}, "notes_on_the_results": {"notes": ["In r²SCAN+rVV10 the crystal has no gap, so any laser would be in resonance.", "The lowest frequency is too near zero to tell whether the crystal would distort, since for such a vibration a real one under 20 cm⁻¹ can't be told from an imaginary one.", "Its harmonic spectrum, by frozen waves, has a mode of 14i cm⁻¹ at the zone-boundary point q = (0, 0, 1), so the crystal may distort at 0 K, and all of this is for the undistorted structure.", "The remaining notes are on the crystal's structure and ground state.", "The ground state's bands, in r²SCAN+rVV10, touch or overlap only slightly, and that functional can close a real gap."]}, "run_times": {"this_property": ["r²SCAN+rVV10 finite-difference Γ-point phonons with their ground state (8 atoms, 392 k-points): 4.3 min on 16 vCPUs (AMD EPYC)."]}}